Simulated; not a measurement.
{"formula": "ScMg2Ag6", "space_group": "C2/c", "property": "Bader charges", "method": {"name": "r²SCAN, with Bader's analysis of the density", "program": "our DFT code", "known_error": "In our tests on over 100 crystals, our DFT code's and VASP's mean charges of an element differed by 0.01 e in the median, and by about 0.3 e at most, in perchlorates, where our DFT code's match a calculation with all the electrons."}, "notes": ["A Bader charge is not an oxidation state: in a salt it's usually smaller, and in an alloy it also counts how the atoms share the space.", "Our own script averages the atoms' charges, and gives any maximum of the density on a bond between two like atoms of a non-metal or metalloid to those atoms.", "Electrons between the atoms, as in an electride, count as an atom's unless the density has a maximum there."], "values": {"mean_charges_e": {"Sc": 1.57, "Mg": 1.55, "Ag": -0.78}, "mean_basin_volumes_Å3": {"Sc": 11.5, "Mg": 6.3, "Ag": 23.1}}, "structure": {"cell": {"a": 13.448, "b": 9.792, "c": 5.006, "beta": 98.76}, "sites": [["Sc", "4e", 0, 0.1271, 0.25], ["Mg", "8f", 0.1681, 0.3725, 0.0882], ["Ag", "8f", 0.0573, 0.3795, 0.5315], ["Ag", "8f", 0.1121, 0.1257, 0.8013], ["Ag", "8f", 0.2235, 0.1246, 0.3587]], "relaxed_in": "r²SCAN", "starting_structure": "a calculated one from the Alexandria database"}, "ground_state": {"method": "r²SCAN", "program": "our DFT code", "energy_above_hull_meV_per_atom": 59, "magnetic_order": "none"}, "run_times": {"this_property": ["Our DFT code, r²SCAN single point with Bader charges (18 atoms, 288 k-points): 47 s on 16 vCPUs (Intel Xeon)."]}}